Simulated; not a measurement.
{"formula": "K2UO4", "space_group": "I4/mmm", "property": "point defect", "of": {"defect": "Cl on O's site", "site": ["O", "4e", 0, 0, 0.146]}, "method": {"name": "HSE06 supercell at one k-point, with the atoms held where r²SCAN left them after a search in PBEsol, and corrected for its size", "program": "VASP 6.6.1, with our DFT code for the band gap and the permittivities, and pydefect 0.10.1 for the correction"}, "notes": ["Only the nearest neighbours are listed, so longer bonds may be left out.", "The remaining notes are on the crystal's structure and ground state.", "Where empty 5f levels set the gap, that in r²SCAN can be far narrower than a hybrid functional's, and we haven't tested it against measurement.", "With spin–orbit coupling a gap in r²SCAN is usually too narrow, so it needn't be nearer the real one than the gap without."], "caution": "Some of these results are doubtful; see the notes after them.", "values": {"host_band_gap_eV": 3.92, "stable_charges": [1, 0], "transition_levels": [{"charges": "+1/0", "above_valence_band_eV": 2.32, "below_conduction_band_eV": 1.6}]}, "structure": {"cell": {"a": 4.34, "c": 13.2}, "sites": [["K", "4e", 0, 0, 0.3491], ["U", "2a", 0, 0, 0], ["O", "4c", 0, 0.5, 0], ["O", "4e", 0, 0, 0.146]], "relaxed_in": "r²SCAN", "starting_structure": "a measured one from the Crystallography Open Database"}, "ground_state": {"method": "r²SCAN", "program": "our DFT code", "energy_above_hull_meV_per_atom": 0, "magnetic_order": "none"}, "notes_on_the_results": {"notes": ["Charges from +1 to −1 were calculated, in a supercell of 49 atoms whose images lie 9.5 Å apart. There, at one mean-value k-point, away from Γ, VASP relaxed eight defect structures with PBEsol, and then, with r²SCAN, the best at each charge that the defect held. A relaxation stops, often at its first step in the second functional, once it is predicted to gain under 4 meV more in the first or 8 meV in the second, and that gain is counted. One that runs out of steps may have up to 50 meV left. The size correction (after Kumagai and Oba) uses a static permittivity of 6.1 to 14.8 by axis. Of two sites it is on the one that is lowest at a charge of +1, by 1.31 eV in PBEsol. Its other charges were started only there, and on another site its levels may differ.", "VASP then ran HSE06 on two of the defect's structures and on the perfect cell, with the atoms held. Those are the states that were stable in r²SCAN or might become so, and the hybrid hasn't tested any other charge. The valence-band top is the perfect cell's highest level, moved by r²SCAN's step from its k-point to the true top, and the gap of 3.9 eV is HSE06's by our DFT code. These values leave out spin–orbit coupling, which narrows the ground state's gap by 0.57 eV.", "As the Fermi level rises through the gap, the defect's charge goes from +1 to 0. (+1/0) lies 2.32 eV above the valence-band top and 1.60 eV below the conduction-band bottom. No negative state was found to be stable in the gap.", "Counting from the valence-band top, the study from r²SCAN's energies, in the same gap, has (+1/0) at 2.40 eV.", "At a charge of +1, it has 1 U at 2.66 Å, 5 K at 2.69 to 3.19 Å and 4 O at 3.24 Å, where O had 1 U at 1.93 Å, 5 K at 2.68 to 3.07 Å and 4 O at 2.90 Å, and lies 0.5 Å off the site. At a charge of 0, with one unpaired electron and 88% of the atoms' spin on one U, it has 1 U at 2.66 Å and 5 K at 2.72 to 3.16 Å, where O had 1 U at 1.93 Å and 5 K at 2.68 to 3.07 Å, and lies 0.5 Å off the site.", "Much of the conduction-band bottom lies on U, whose 5f levels r²SCAN misplaces, so the defect's levels are less sure than usual. At a charge of −1 the extra electrons spread widely from each of the search's usual starting structures that settled in PBEsol, whose conduction band lies too low. A DX centre isn't ruled out.", "HSE06 often makes so wide a gap too narrow, by a few tenths of an eV or, in the widest, by over 2 eV, so levels may lie further from one edge or both than is given, and one just inside the true gap may be missed."], "on_the_method": {"known_error": "Twenty donors' levels were 0.13 eV from measured ones on average, but the eight deeper than 0.1 eV were 0.3 off and the worst 1.2."}}, "run_times": {"this_property": ["Our DFT code, r²SCAN single point (7 atoms, 72 k-points): 5 s on 4 vCPUs (AMD EPYC).", "Our DFT code, HSE06 single point (7 atoms, 72 k-points): 16 s on 16 vCPUs (AMD EPYC).", "Our DFT code, r²SCAN single point with band energies (7 atoms, 147 k-points, bands at 4 k-points): 8 s on 4 vCPUs (AMD EPYC).", "Our DFT code, r²SCAN DFPT Γ-point phonons, permittivity and Born charges with their ground state (7 atoms, 147 k-points, 256-point k-mesh for the field's response in a reduced basis, 576-point k-mesh for the sum of the electric susceptibility): 1.9 min on 16 vCPUs (AMD EPYC).", "pydefect, finite-size charge corrections, 9 runs: 2 to 3 s each on 4 vCPUs (AMD EPYC), summing to 22 s.", "Its runs, timed or not, include those on the perfect crystal, and the semilocal search for the defect's structures."]}}